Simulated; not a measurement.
{"material": "amorphous Si₅₇Zr₂₂Mg₂₁ oxynitride with 5% N", "nominal_atomic_percent": {"Mg": 7.65, "N": 3.18, "O": 60.41, "Si": 20.75, "Zr": 8.01}, "how_its_cells_were_made": "The learned potential PET-MAD-S 1.6 cooled 6 melts of about 100 atoms (starting temperature 3700 to 4300 K) at 82 to 94 K/ps, with its pressure corrected to DFT's, to 45% of their starting temperature, and then to 300 K in a few ps. VASP, in r²SCAN+rVV10 without spin, then relaxed each glass's atoms and volume at 0 K. Springs kept the hot anions from pairing. So fast a quench leaves more disorder than a real glass has, and the composition may really crystallise or unmix.", "cell": "Number 2 of 6. One cell's values scatter about the glass's.", "atoms_in_the_cell": {"Mg": 7, "N": 2, "O": 60, "Si": 20, "Zr": 8}, "structure": {"method": "A learned potential's quench, last relaxed in r²SCAN+rVV10 by our DFT code.", "cubic_cell_side_angstrom": 10.763, "positions_angstrom": {"Mg": [[6.93, 4.09, 5.4], [5.9, 4.6, 8.37], [5.74, 7.08, 9.8], [5.55, 6.0, 3.38], [5.96, 0.7, 5.8], [8.57, 9.3, 6.07], [0.43, 3.2, 9.44]], "N": [[7.93, 7.15, 5.88], [10.06, 3.07, 5.05]], "O": [[4.43, 3.11, 9.07], [1.0, 10.09, 3.2], [10.33, 5.29, 6.75], [5.8, 4.1, 3.7], [10.67, 9.38, 8.8], [4.55, 6.82, 2.06], [7.82, 2.49, 9.55], [7.45, 3.58, 1.08], [3.36, 9.24, 2.2], [0.98, 3.3, 2.18], [1.04, 1.48, 9.74], [9.72, 5.74, 1.95], [8.59, 9.32, 1.92], [1.6, 7.55, 3.29], [7.78, 5.18, 9.77], [8.01, 0.97, 1.13], [7.61, 1.9, 5.47], [4.42, 8.33, 10.7], [1.78, 9.76, 10.49], [10.06, 2.85, 7.78], [6.62, 9.65, 5.8], [3.14, 3.59, 0.57], [3.45, 1.65, 7.09], [8.41, 8.38, 8.01], [4.97, 6.63, 5.22], [5.96, 9.05, 1.9], [9.88, 7.47, 4.2], [10.19, 6.31, 8.97], [3.46, 2.74, 2.95], [10.64, 7.93, 0.29], [3.22, 6.06, 7.12], [2.21, 1.15, 1.29], [5.23, 4.37, 6.55], [5.14, 8.57, 8.2], [4.78, 1.9, 4.84], [10.5, 0.15, 0.89], [8.49, 10.03, 10.12], [7.75, 4.13, 7.23], [2.82, 9.22, 4.83], [3.28, 4.52, 4.9], [1.18, 7.41, 5.93], [0.42, 9.83, 5.77], [6.51, 6.47, 8.02], [2.52, 9.39, 7.4], [8.81, 0.09, 7.55], [8.58, 2.51, 3.08], [0.65, 5.32, 4.25], [4.21, 0.44, 9.3], [4.6, 5.42, 9.81], [1.46, 1.35, 4.79], [2.02, 4.55, 9.26], [1.84, 7.57, 9.15], [7.52, 7.36, 0.5], [9.83, 4.01, 10.64], [8.39, 5.09, 4.23], [7.38, 7.27, 3.18], [6.02, 1.54, 7.64], [1.49, 3.73, 6.72], [5.98, 1.83, 2.48], [9.61, 0.44, 4.41]], "Si": [[8.44, 6.69, 4.36], [10.64, 3.69, 6.48], [7.44, 2.21, 1.92], [5.02, 2.72, 3.45], [0.63, 6.9, 4.4], [1.18, 0.51, 0.2], [8.97, 1.94, 4.58], [1.8, 8.98, 6.08], [8.96, 10.48, 0.83], [9.08, 9.68, 8.67], [2.24, 9.04, 3.3], [4.51, 1.66, 8.3], [3.52, 4.24, 9.91], [0.47, 0.13, 4.51], [4.13, 5.38, 5.96], [0.77, 8.56, 9.9], [2.4, 2.71, 1.71], [8.25, 3.77, 10.43], [4.53, 8.31, 1.55], [7.37, 8.26, 1.85]], "Zr": [[8.11, 2.1, 7.68], [8.53, 6.11, 7.68], [2.82, 2.63, 5.5], [6.03, 7.88, 6.53], [10.22, 4.23, 3.13], [1.37, 5.95, 7.87], [3.59, 9.34, 9.1], [9.39, 6.35, 0.15]]}}, "density": {"method": "The volume that VASP's r²SCAN+rVV10 gave after the learned potential's quench.", "known_error": "It was 4% from the measured density (root mean square) in 45 oxide glasses and dense films.", "g_per_cm3": 3.26}, "thermal_conductivity": {"method": "Calculated by the harmonic theory of Allen and Feldman, in r²SCAN+rVV10 without spin, by our plane-wave PAW DFT code. That relaxed the cell's atoms again at its volume, to 0.003 eV/Å, and found its force constants by perturbation theory, at 500 eV and Γ. They were interpolated to 4×4×4 wavevectors, with the long-ranged forces of the Born charges. A mode's diffusivity sums its couplings to the others by the heat flux, and we gave that sum's delta function a Gaussian's standard deviation of 1.4 meV, which is four spacings of the lower half of the modes. The modes have Bose–Einstein statistics, and the structure is frozen at every temperature. Anharmonicity, the long free paths of sound waves, any electrons' heat and a film's interfaces are left out.", "known_error": "It usually reads low, and it failed its check on films. For about 55 bulk oxide glasses at room temperature, it gave a median 0.8 of the measured value, and 0.65 to 1.1 for eight in ten. About a quarter of those were measured as diffusivities, which we multiplied by our own heat capacities. For 19 oxide and nitride films the median was 0.8 too, but that range was 0.5 to 1.6, and it predicted the changes between one laboratory's films no better than assuming none. In–Zn and In–Ga–Zn oxides read 0.45 to 0.75, and no oxide of Hf or Zr could be checked. Other temperatures are nearly unchecked, and the cold values can be much lower still, as Si₃N₄'s was at 100 K.", "at_300_k_w_per_m_k": 0.876, "along_x_y_and_z_at_300_k_w_per_m_k": [0.886, 0.829, 0.912], "by_temperature_w_per_m_k": {"100 K": 0.434, "150 K": 0.607, "200 K": 0.727, "250 K": 0.813, "300 K": 0.876, "400 K": 0.96, "500 K": 1.01, "600 K": 1.04}}, "dielectric_response": {"method": "Perturbation theory in r²SCAN+rVV10 by our DFT code, on a shifted 2×2×2 mesh, with the ions' part from the harmonic modes at Γ. One soft mode can dominate that part in a cell.", "known_error": "These weren't themselves checked against measurements. In 356 oxide cells both constants were a median 2% above those of a method in VASP, whose static constant erred by about 25% against measured oxides. That one was 1.6 to 1.8 times too high for five of nine films with much La or Zr, and only 0.4 to 0.6 of the four highest measured constants, those of Nb₂O₅, SrTa₂O₆, LaLuO₃ and a bismuth borate.", "electronic_dielectric_constant": 2.94, "static_dielectric_constant": 8.76, "mean_born_charges_e": {"Mg": 2.07, "N": -2.38, "O": -1.9, "Si": 3.33, "Zr": 4.71}}, "run_times": ["r²SCAN+rVV10 relaxation, perturbation theory with a field and Allen–Feldman sums in our DFT code (97 atoms): 483 s on 16 vCPUs (AMD EPYC)."]}